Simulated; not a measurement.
{"formula": "BaAgTeSe3", "space_group": "P2_1/m", "property": "relaxed structure and formation energy", "method": {"name": "r²SCAN+rVV10", "program": "dft"}, "notes": ["The values with spin–orbit coupling rest on a further run, with no atom moved. All the others leave it out.", "The hull is built from a list of measured and predicted phases of these elements, in the same method. Most of those were relaxed by a learned potential and then loosely by DFT, which in a few left the potential's cell as it was.", "In our tests the cohesive energies of 22 transition metals missed by 0.4 eV per atom on average, and a compound carries its elements' errors in proportion.", "The states at the Fermi level are averaged over about 0.1 eV.", "A label such as Se1 counts that element's sites, in the structure's order.", "The formation energy is relative to fcc Ag, bcc Ba, trigonal Te and trigonal Se.", "Our list of phases has no other structure of this formula, so none was compared."], "structure": {"cell": {"a": 7.848, "b": 4.653, "c": 9.692, "beta": 108.94}, "sites": [["Ag", "2e", 0.0996, 0.25, 0.0908], ["Ba", "2e", 0.2574, 0.25, 0.7905], ["Te", "2e", 0.7255, 0.25, 0.6135], ["Se", "2e", 0.0933, 0.25, 0.3824], ["Se", "2e", 0.5549, 0.25, 0.3434], ["Se", "2e", 0.732, 0.25, 0.961]], "relaxed_in": "r²SCAN+rVV10", "before_relaxation": {"source": "a calculated one from the Alexandria database", "space_group": "P2_1/m", "cell": {"a": 8.308, "b": 4.676, "c": 9.518, "beta": 105.23}, "sites": [["Ag", "2e", 0.0878, 0.25, 0.0906], ["Ba", "2e", 0.2263, 0.25, 0.775], ["Te", "2e", 0.708, 0.25, 0.6185], ["Se", "2e", 0.1146, 0.25, 0.3881], ["Se", "2e", 0.5613, 0.25, 0.3429], ["Se", "2e", 0.7498, 0.25, 0.9648]]}}, "values": {"formation_energy_eV_per_atom": -0.769, "energy_above_hull_meV_per_atom": 111, "cohesive_energy_eV_per_atom": 3.44, "band_gap_eV": 0.0, "states_at_fermi_level_per_eV_per_atom": 0.2, "unenhanced_sommerfeld_coefficient_mJ_per_K2_per_mol_of_atoms": 0.47, "density_g_per_cm3": 6.05, "volume_Å3_per_atom": 27.89, "magnetic_order": "none", "formation_energy_with_spin_orbit_eV_per_atom": -0.768, "band_gap_with_spin_orbit_eV": 0.0, "states_at_fermi_level_with_spin_orbit_per_eV_per_atom": 0.21, "dimensions_of_bonding": 3, "is_polar": false, "nearest_neighbours_Å": {"Te–Se": 2.52, "Ag–Se": 2.75, "Ba–Se": 3.24}, "neighbours": {"Ag": "4 Se (1 at 2.75, 2 at 2.80 and 1 at 2.84 Å), 2 Ag at 3.03 Å and 1 Ba at 3.51 Å [AgSe₄ tetrahedron, angles 96 to 114°]", "Ba": "8 Se at 3.24 to 3.74 Å and 1 Ag at 3.51 Å", "Te": "3 Se (1 at 2.52 and 2 at 2.72 Å) [distorted TeSe₃ trigonal pyramid]", "Se1": "2 Te at 2.72 Å, 1 Ag at 2.84 Å and 3 Ba (2 at 3.58 and 1 at 3.74 Å)", "Se2": "1 Te at 2.52 Å and 2 Ba at 3.24 Å", "Se3": "3 Ag (1 at 2.75 and 2 at 2.80 Å) and 3 Ba (2 at 3.33 and 1 at 3.55 Å)"}, "shortest_distances_of_other_pairs_Å": {"Ba–Te": 3.96}, "lowest_mixture_of_other_formulas": [{"formula": "BaTeSe3", "space_group": "Pnma", "share_of_atoms": 0.694, "formation_energy_eV_per_atom": -1.033, "structure_is_by_analogy": true}, {"formula": "BaAg8Se5", "space_group": "P2_1/m", "share_of_atoms": 0.13, "formation_energy_eV_per_atom": -0.454, "structure_is_by_analogy": true}, {"formula": "BaAg2Se2", "space_group": "Pnma", "share_of_atoms": 0.093, "formation_energy_eV_per_atom": -1.047, "structure_is_by_analogy": true}, {"formula": "Ag2Te", "space_group": "P2_1/c", "share_of_atoms": 0.083, "formation_energy_eV_per_atom": -0.081, "structure_is_from": "the Materials Project"}], "energy_above_that_mixture_meV_per_atom": 111}, "notes_on_the_results": {"notes": ["DFT reaches this structure both by itself and after a learned potential has taken the relaxation's first steps. No distortion of lower symmetry was looked for, except any that an order of spins or orbitals brings, so the crystal may be unstable against one.", "Through its 4 Se, Ag shares edges with 2 Ag and 3 Ba, and corners with 2 Ag (Ag–Se–Ag 112°), 6 Ba and 2 Te. Through its 8 Se, Ba shares faces with 2 Ba, edges with 3 Ag, 4 Ba and 3 Te, and corners with 6 Ag and 2 Te. Through its 3 Se, Te shares edges with 3 Ba, and corners with 2 Ag, 2 Ba and 2 Te (Te–Se–Te 118°).", "The crystal's strongest bonds, judged by their lengths, formed layers before its relaxation, and now form a three-dimensional network. A bond that joins them, Ba–Se, has shortened from 4.25 to 3.55 Å.", "No lower state came from starting with parallel spins.", "Its electrons could fill whole bands, but these overlap the next by at least 1.83 eV."], "on_the_method": {"known_error": "On compounds with a large volume per atom in our tests, it missed measured formation enthalpies by 0.06 eV per atom and volumes by 1.7% on average. Its competing phases and elements may have used any of our builds. Put on one zero, their energies agreed within 0.13 meV per atom in nine of ten, but about one magnetic run in fifty ended in another state."}}, "run_times": {"relaxation_and_ground_state": ["The learned potential PET-MAD, first guess at the structure, which DFT may not use (12 atoms): 13 s on 4 vCPUs (AMD EPYC).", "r²SCAN+rVV10 single point, 2 runs (12 atoms, 32 k-points, spin-polarised): 38 to 43 s each on 4 vCPUs (Intel Xeon).", "r²SCAN+rVV10 single point, 4 runs (12 atoms): from 10 s (96 k-points, light settings) to 31 s (270 k-points) on 16 vCPUs (Intel Xeon), summing to 76 s.", "r²SCAN+rVV10 relaxation, 3 runs (12 atoms): from 8 s (50 k-points, 2 steps) to 45 s (120 k-points, 9 steps) on 16 vCPUs (Intel Xeon), summing to 66 s.", "r²SCAN+rVV10 single point with band energies (12 atoms, 140 k-points, bands at 216 k-points): 33 s on 16 vCPUs (Intel Xeon).", "r²SCAN+rVV10 single point with density of states (12 atoms, 70 k-points, 560-point k-mesh for the density of states): 20 s on 16 vCPUs (Intel Xeon).", "r²SCAN+rVV10+SOC single point with density of states (12 atoms, 70 k-points, 560-point k-mesh for the density of states): 2.2 min on 16 vCPUs (Intel Xeon).", "Together these used 94 vCPU-minutes."]}}